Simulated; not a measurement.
{"formula": "RbCuMnSe2", "space_group": "I-4m2", "property": "band gap", "method": {"name": "HSE06, without phonons or spin–orbit coupling", "program": "dft", "known_error": "In our tests on 44 magnetic insulators of 3d metals, HSE06 missed the measured gap, mostly an edge of absorption, by 0.7 eV on average, and was usually too wide."}, "notes": ["Whether the gap is direct is judged in the zone of the magnetic cell, which is twice as large as the crystal's primitive cell and folds its bands.", "Excitations within a partly filled d shell can absorb light far below this gap.", "The remaining notes are on the crystal's structure and ground state.", "r²SCAN can choose the wrong magnetic order, or give one to a crystal that really has none."], "values": {"band_gap_eV": 2.55, "gap_type": "indirect", "least_direct_gap_eV": 2.63}, "structure": {"cell": {"a": 4.102, "c": 14.275}, "sites": [["Rb", "2a", 0, 0, 0], ["Cu", "2c", 0, 0.5, 0.25], ["Mn", "2d", 0, 0.5, 0.75], ["Se", "4e", 0, 0, 0.353]], "relaxed_in": "r²SCAN", "starting_structure": "a calculated one, made by putting other elements into a structure from the Materials Project or the Crystallography Open Database and relaxing it with the learned potential PET-OMat"}, "ground_state": {"method": "r²SCAN", "program": "dft", "energy_above_hull_meV_per_atom": 0, "band_gap_eV": 1.85, "magnetic_order": "antiferromagnetic"}, "run_times": {"this_property": ["HSE06 single point with band energies (10 atoms, 36 k-points, bands at 3 k-points, spin-polarised): 80 s on 16 vCPUs (Intel Xeon)."]}}